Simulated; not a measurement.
{"formula": "AgAlSeS", "space_group": "Cc", "property": "surface energy and band edges", "of": {"face": "(1 1 0)", "terminations": ["S, with Al at 0.41 Å beneath it as cut", "Ag, with Se at 0.81 Å and Ag at 1.46 Å beneath it as cut"]}, "method": {"name": "r²SCAN on a slab, with HSE06 for the band edges that are marked so", "program": "dft", "known_error": "In our tests on ten faces, ionisation energies were on average 0.4 eV off in HSE06 and 0.8 in r²SCAN, and up to 1.1 and 1.7 too low (MgO), and seven faces' affinities 0.3 and 0.4 eV off on average, and up to 0.9 and 1.2; the surface energy is untested."}, "notes": ["The band edges are the crystal's own, and leave out the face's states in the gap, which either side may hold.", "The cut breaks 8.5 Ag–S (2.55 to 2.56 Å) and 2.8 Al–Se (2.39 Å) bonds per nm², for the two new faces together.", "The slab's two sides differ, so its energy and stress are their means, and any pair of numbers is in the order of the terminations.", "The slab is bare and stoichiometric. A learned potential (PET-OMat) chose its cut and starting positions, from which r²SCAN relaxed it, with its middle held. A reconstruction may have been missed.", "The remaining notes are on the crystal's structure and ground state.", "r²SCAN puts Cu's and Ag's filled d levels too high, so such a compound's gap is typically 0.6 to 1.1 eV too narrow, and can close."], "caution": "Some of these results are doubtful; see the notes after them.", "values": {"mean_surface_energy_J_per_m2": 0.47, "ionisation_energy_eV": [6.23, 5.85], "electron_affinity_eV": [4.11, 3.73], "ionisation_energy_hse06_eV": [6.69, 6.24], "electron_affinity_hse06_eV": [4.0, 3.55], "filled_surface_states_above_valence_top_eV": 0.21, "mean_tensile_surface_stress_averaged_over_directions_N_per_m": -0.1, "outer_atoms_move_out_from_slab_middle_A": [{"S": -0.05}, {"Ag": -0.92}]}, "structure": {"cell": {"a": 8.291, "b": 8.303, "c": 6.677, "beta": 127.36}, "sites": [["Ag", "4a", 0, 0.1414, 0], ["Al", "4a", 0.016, 0.3799, 0.5011], ["Se", "4a", 0.1545, 0.1399, 0.747], ["S", "4a", 0.1173, 0.4013, 0.2543]], "relaxed_in": "r²SCAN", "starting_structure": "a calculated one, made by putting other elements into a structure from the Materials Project or the Crystallography Open Database and relaxing it with the learned potential PET-OMat", "slab": {"atoms": 32, "thickness_A": 20.6, "surface_cell": {"a": 5.87, "b": 6.68, "gamma": 115.4}}}, "ground_state": {"method": "r²SCAN", "program": "dft", "energy_above_hull_meV_per_atom": 4, "magnetic_order": "none"}, "notes_on_the_results": {"notes": ["Relaxing forms new Ag–Ag bonds of 2.85 Å.", "It moves Ag atoms by up to 1.1 Å, so the values are of a face that has rearranged, and may no longer end as it was cut.", "Another cut of this face gives 0.44 J/m², as the mean of its two sides."]}, "run_times": {"this_property": ["The learned potential PET-OMat, first guess at the structure, which DFT may not use (8 atoms): 9 s on 4 vCPUs (Intel Xeon).", "The learned potential PET-OMat, screening and relaxations of candidate slabs, 3 runs (at most 128 atoms): from 69 s (1 face) to 5.1 min (13 faces) on 16 vCPUs (AMD EPYC), summing to 7.5 min.", "r²SCAN single point, 14 runs (cell with vacuum): from 15 s (24 atoms, 12 k-points) to 31 s (32 atoms, 12 k-points) on 16 vCPUs (AMD EPYC), summing to 5.0 min.", "r²SCAN single point, 11 runs: from 11 s (8 atoms, 54 k-points) to 49 s (24 atoms, 9 k-points, cell with vacuum) on 4 vCPUs (AMD EPYC), summing to 4.7 min.", "r²SCAN relaxation in a fixed cell, 12 runs (9 k-points, cell with vacuum): from 18 s (24 atoms, 5 steps) to 43 s (32 atoms, 6 steps) on 16 vCPUs (AMD EPYC), summing to 5.7 min.", "r²SCAN single point with band energies, 6 runs (cell with vacuum): from 60 s (40 atoms, 9 k-points, bands at 20 k-points) to 69 s (32 atoms, 12 k-points, bands at 29 k-points) on 16 vCPUs (AMD EPYC), summing to 6.4 min.", "r²SCAN single point with band energies, 2 runs (8 atoms, bands at 1 k-point): 7 s (45 k-points) and 10 s (60 k-points) on 4 vCPUs (AMD EPYC).", "HSE06 single point with band energies (8 atoms, 60 k-points, bands at 3 k-points): 26 s on 16 vCPUs (AMD EPYC).", "HSE06 single point, 6 runs (24 atoms, cell with vacuum): from 2.8 min (4 k-points) to 4.9 min (6 k-points) on 16 vCPUs (AMD EPYC), summing to 25 min.", "Together these used 14 vCPU-hours.", "These runs were for 6 cuts of its faces together."]}}